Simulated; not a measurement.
{"material": "amorphous SiO₂/largely crystalline HfO₂ with an oxide layer of 75% Zr and 25% Sc", "family": "dipole layers between amorphous silica and largely crystalline hafnia", "design": {"dopant": "Zr", "codopant": "Sc", "share": 25}, "added_cations_1e14_per_cm2": {"Sc": 1.81, "Zr": 5.44}, "method": "Learned potentials made this structure. NEP89 quenched the two films, and PET-MAD relaxed them, and then, with every mass set to 25 u, melted the middle of the stack at 5000 K, held it at 3200 K for 4.5 ps, cooled it to 1400 K in 9 ps and then to 100 K, and relaxed it. r²SCAN at 500 eV (PAW, Γ point, dipole correction) then relaxed it for up to 12 steps, towards 0.12 eV/Å. Atoms tagged 0 stayed where the potentials put them, and those tagged 2 moved as one body. The undoped stacks' and crystalline oxides' values were calculated beforehand in the DFT code, with the same PAW files. A threshold shift is the vacuum step of a blank, which is the same stack with a layer of HfO₂, less this stack's.", "check_against_measurements": "This method missed its check: for six elements, differences between mean shifts were 0.32 V off, where 0.25 was allowed and predicting no change gives 0.44. That supports a large change's direction, and not its size. The other quantities are unchecked. Measured with Sc alone, in other stacks: −0.05 V for a whole film of its oxide, with fixed charge taken out (Adachi et al., ECS Transactions 11(4), 157, 2007). No measured shift was compared for Zr.", "limits": "There is no silicon channel, gate metal or fixed charge, and the layer was put at the interface by hand. The potentials have no explicit long-range electrostatics. PET-MAD's energies favour large dipoles more than r²SCAN's do, so it probably exaggerates differences between layers. The slab's free faces can set its gap. The melt's height is fixed by an assumed volume for each oxide, which the added thickness mostly repeats.", "note": "This is one small glass. Its step scatters from glass to glass by 0.6 to 1.2 V, depending on the layer, so only the mean of many is a prediction. A state's shares are as the DFT code divides it among the atoms, and another division would give other shares.", "zero_of_the_shifts": "The blank only adds HfO₂ to HfO₂, which should shift nothing, yet its vacuum step lies 0.26 ± 0.05 V from that of the stack with no layer, for an unknown cause. So the zero of these shifts is unsure by about that much, and those from the blank were mostly more negative than the measured ones. This layer's mean shift is negative from the blank and positive from the stack with no layer, so the calculation doesn't show which way it moves a threshold.", "threshold_shift_of_all_cells_V": {"mean": -0.095, "standard_error": 0.066, "cells": 127, "mean_from_the_stack_with_no_layer": 0.167}, "r2SCAN": {"vacuum_step_hafnia_less_silica_eV": -1.538, "slab_gap_eV": 4.331, "highest_filled_state_shares": {"O": 0.95, "Si": 0.01, "Hf": 0.02, "Zr": 0.01, "Sc": 0.0}, "lowest_empty_state_shares": {"O": 0.39, "Si": 0.0, "Hf": 0.36, "Zr": 0.21, "Sc": 0.04}, "threshold_shift_V": -0.164, "largest_force_left_eV_per_angstrom": 0.095, "dopants": {"Sc": {"effective_coordination_number": 5.31, "oxygen_bond_angstrom": 2.111, "share_of_its_oxygens_on_Si": 0.3, "share_of_its_oxygens_on_Hf": 0.7}, "Zr": {"effective_coordination_number": 6.21, "oxygen_bond_angstrom": 2.137, "share_of_its_oxygens_on_Si": 0.2, "share_of_its_oxygens_on_Hf": 0.77}}, "Si_O_Si_bridges": 44, "oxygens_on_one_Si": 8, "O_O_bonds": 0}, "structure_from_the_learned_potentials": {"cell_angstrom": [10.5, 10.5, 29.0], "elements": "O O O O O Si Si Si Si O Si Si O O O O O O O O Si Si O O Si Si O O O O Si O O Si Si O O Si O O Si Si Si Si O Si O O O O O O Si Si O O O Si O O O O O Si O O O O O Si O O Hf O Hf Hf Hf Hf O O O O O O O O O O O Hf O O O O O O O O O O O O O O Hf Hf Hf O O O O O Hf Hf Hf O O O O O Hf Hf Hf Hf Hf Hf O Hf O Hf Hf O O O O O Hf Hf O O Hf O O O O O Zr O O Zr Sc O O O O Sc O O O O O O Zr O Zr Zr Zr", "tags": "01101001111001001110010101100011110000111111101110000111000000000011100122111121112121122122212112121221121221212121121212212222112211112122211211111111111111111111111", "positions_angstrom": [[1.5, 6.109, 8.63], [4.954, 3.176, 16.087], [9.702, 9.612, 11.906], [9.453, 1.032, 5.303], [7.133, 8.276, 14.061], [4.208, 8.184, 6.308], [9.647, 2.476, 6.098], [7.118, 7.07, 12.966], [9.827, 8.006, 11.688], [4.676, 10.257, 11.364], [7.807, 4.811, 9.529], [3.072, 6.487, 8.496], [7.533, 4.379, 7.999], [8.394, 7.288, 11.953], [8.498, 3.562, 5.684], [2.8, 2.696, 7.622], [2.155, 1.34, 9.877], [0.386, 7.445, 12.778], [5.752, 7.028, 12.04], [9.347, 2.106, 7.661], [7.524, 4.675, 6.413], [1.006, 6.093, 13.434], [7.769, 8.031, 7.742], [2.675, 2.849, 11.875], [6.704, 9.218, 7.771], [10.449, 6.62, 8.969], [9.292, 5.542, 9.43], [3.265, 4.152, 5.538], [8.193, 6.123, 6.028], [9.105, 8.671, 5.502], [1.869, 1.536, 11.449], [6.295, 3.032, 12.675], [9.216, 0.542, 9.791], [7.139, 2.4, 11.457], [9.963, 10.041, 5.814], [0.976, 9.902, 5.295], [5.645, 8.907, 6.586], [2.952, 1.328, 8.486], [6.326, 1.457, 10.397], [2.388, 0.324, 12.403], [5.14, 6.095, 10.833], [3.885, 10.356, 12.789], [9.493, 0.628, 11.376], [3.102, 4.3, 12.417], [2.237, 6.526, 14.408], [2.338, 2.895, 6.065], [8.259, 1.383, 12.103], [3.926, 6.699, 9.91], [6.48, 5.664, 9.988], [3.351, 7.867, 7.661], [0.69, 3.065, 5.933], [9.98, 10.101, 7.436], [4.397, 5.188, 6.176], [5.391, 0.203, 9.967], [6.021, 9.351, 9.28], [4.394, 4.846, 11.587], [5.934, 4.643, 5.973], [2.359, 10.478, 5.91], [3.961, 5.355, 7.744], [3.424, 9.337, 5.488], [2.252, 0.192, 7.542], [2.692, 1.472, 5.315], [4.458, 0.77, 8.75], [8.807, 7.499, 6.635], [10.143, 7.243, 7.498], [4.354, 6.725, 5.561], [10.415, 7.701, 10.189], [0.281, 1.562, 11.667], [7.89, 3.548, 10.548], [9.003, 0.622, 8.218], [7.481, 0.161, 7.788], [9.969, 7.085, 15.955], [4.019, 5.019, 23.276], [5.169, 3.268, 23.701], [8.193, 8.445, 19.516], [5.425, 3.336, 18.26], [0.364, 6.854, 17.723], [8.111, 1.749, 16.22], [10.419, 3.278, 23.705], [1.569, 10.307, 20.102], [1.388, 4.902, 17.968], [1.557, 3.27, 20.03], [2.727, 3.276, 23.652], [9.503, 6.805, 19.439], [5.49, 5.019, 21.887], [9.42, 5.094, 17.575], [4.903, 8.27, 15.984], [5.489, 8.521, 21.885], [10.416, 10.277, 23.7], [5.422, 9.974, 18.284], [7.974, 10.275, 23.651], [8.016, 8.525, 21.693], [5.49, 1.522, 21.882], [7.444, 3.494, 15.327], [2.725, 10.273, 23.648], [1.404, 8.65, 18.202], [9.446, 8.781, 17.789], [2.769, 1.528, 21.693], [2.27, 3.066, 16.199], [2.767, 8.526, 21.688], [4.924, 5.72, 15.576], [5.166, 10.272, 23.698], [5.164, 6.77, 23.7], [4.1, 5.092, 17.965], [3.029, 8.273, 15.382], [1.355, 10.278, 22.175], [2.864, 1.556, 19.592], [8.018, 5.024, 21.696], [10.415, 6.774, 23.701], [5.36, 0.252, 16.4], [7.973, 6.778, 23.651], [9.307, 10.279, 19.934], [6.608, 3.272, 22.175], [8.132, 1.581, 19.562], [1.358, 3.278, 22.177], [1.964, 6.726, 19.992], [6.992, 6.796, 20.031], [8.019, 1.527, 21.694], [6.773, 10.318, 19.839], [7.976, 3.275, 23.652], [2.731, 4.858, 19.556], [4.017, 8.521, 23.274], [9.268, 8.524, 23.279], [8.203, 5.113, 19.441], [6.604, 6.771, 22.176], [9.271, 5.024, 23.28], [2.723, 6.776, 23.644], [4.022, 1.521, 23.276], [9.748, 3.058, 16.069], [0.214, 3.205, 17.815], [6.606, 10.273, 22.175], [0.239, 8.526, 21.889], [4.085, 3.29, 19.793], [6.823, 3.222, 20.024], [6.917, 1.869, 17.866], [2.595, 10.156, 15.86], [9.271, 1.527, 23.28], [2.836, 8.576, 19.606], [0.241, 1.53, 21.889], [2.768, 5.021, 21.691], [1.353, 6.775, 22.172], [6.679, 4.958, 18.101], [4.006, 10.294, 19.712], [0.239, 5.026, 21.887], [4.581, 0.824, 13.941], [6.915, 8.548, 17.826], [5.675, 6.682, 17.254], [1.371, 1.489, 18.166], [1.77, 5.213, 12.281], [0.205, 10.291, 18.516], [5.83, 9.719, 14.777], [7.456, 6.566, 16.249], [10.371, 5.193, 14.168], [3.964, 8.95, 13.604], [2.362, 6.856, 16.774], [8.34, 8.363, 16.082], [9.346, 3.273, 19.393], [7.259, 5.625, 13.754], [4.132, 1.578, 17.979], [3.648, 4.142, 13.951], [7.864, 10.425, 15.48], [9.346, 1.235, 17.789], [8.888, 5.115, 15.542], [4.492, 8.087, 18.574], [5.812, 4.158, 14.306], [3.628, 1.466, 15.942], [3.049, 4.945, 16.004]]}, "structure_after_r2SCAN": {"cell_angstrom": [10.5, 10.5, 29.0], "elements": "O O O O O Si Si Si Si O Si Si O O O O O O O O Si Si O O Si Si O O O O Si O O Si Si O O Si O O Si Si Si Si O Si O O O O O O Si Si O O O Si O O O O O Si O O O O O Si O O Hf O Hf Hf Hf Hf O O O O O O O O O O O Hf O O O O O O O O O O O O O O Hf Hf Hf O O O O O Hf Hf Hf O O O O O Hf Hf Hf Hf Hf Hf O Hf O Hf Hf O O O O O Hf Hf O O Hf O O O O O Zr O O Zr Sc O O O O Sc O O O O O O Zr O Zr Zr Zr", "tags": "01101001111001001110010101100011110000111111101110000111000000000011100122111121112121122122212112121221121221212121121212212222112211112122211211111111111111111111111", "positions_angstrom": [[1.5, 6.109, 8.63], [5.048, 3.226, 15.828], [9.72, 9.62, 11.9], [9.453, 1.032, 5.303], [7.257, 8.242, 13.845], [4.208, 8.184, 6.308], [9.647, 2.476, 6.098], [7.214, 7.024, 12.779], [9.88, 8.036, 11.576], [4.716, 10.283, 11.275], [7.862, 4.829, 9.503], [3.072, 6.487, 8.496], [7.533, 4.379, 7.999], [8.452, 7.285, 11.742], [8.498, 3.562, 5.684], [2.8, 2.696, 7.622], [2.101, 1.352, 9.834], [0.47, 7.445, 12.61], [5.78, 6.939, 11.977], [9.347, 2.106, 7.661], [7.524, 4.675, 6.413], [1.147, 6.09, 13.195], [7.769, 8.031, 7.742], [2.696, 2.801, 11.843], [6.704, 9.218, 7.771], [10.472, 6.635, 8.948], [9.343, 5.546, 9.425], [3.265, 4.152, 5.538], [8.193, 6.123, 6.028], [9.105, 8.671, 5.502], [1.851, 1.523, 11.407], [6.274, 3.003, 12.525], [9.232, 0.537, 9.787], [7.176, 2.39, 11.356], [9.963, 10.041, 5.814], [0.976, 9.902, 5.295], [5.645, 8.907, 6.586], [2.952, 1.328, 8.486], [6.422, 1.434, 10.276], [2.362, 0.256, 12.284], [5.184, 6.068, 10.718], [3.875, 10.34, 12.645], [9.505, 0.631, 11.368], [3.202, 4.279, 12.214], [2.355, 6.51, 14.197], [2.338, 2.895, 6.065], [8.26, 1.384, 12.076], [3.952, 6.737, 9.882], [6.548, 5.714, 9.901], [3.351, 7.867, 7.661], [0.69, 3.065, 5.933], [9.98, 10.101, 7.436], [4.397, 5.188, 6.176], [5.438, 0.206, 9.903], [6.03, 9.324, 9.266], [4.476, 4.719, 11.308], [5.934, 4.643, 5.973], [2.359, 10.478, 5.91], [3.961, 5.355, 7.744], [3.424, 9.337, 5.488], [2.252, 0.192, 7.542], [2.692, 1.472, 5.315], [4.458, 0.77, 8.75], [8.807, 7.499, 6.635], [10.143, 7.243, 7.498], [4.354, 6.725, 5.561], [10.456, 7.797, 10.077], [0.272, 1.583, 11.675], [7.942, 3.56, 10.508], [9.003, 0.622, 8.218], [7.481, 0.161, 7.788], [10.189, 7.072, 15.6], [4.223, 5.0, 22.884], [5.373, 3.249, 23.309], [8.388, 8.436, 19.135], [5.634, 3.326, 17.942], [0.554, 6.838, 17.372], [8.298, 1.717, 15.859], [10.623, 3.259, 23.313], [1.761, 10.283, 19.719], [1.61, 4.875, 17.582], [1.752, 3.248, 19.641], [2.931, 3.257, 23.26], [9.694, 6.783, 19.08], [5.694, 5.001, 21.495], [9.657, 5.071, 17.219], [5.059, 8.309, 15.731], [5.693, 8.502, 21.492], [10.62, 10.258, 23.308], [5.622, 9.992, 17.935], [8.178, 10.256, 23.258], [8.22, 8.506, 21.301], [5.694, 1.504, 21.49], [7.573, 3.475, 15.077], [2.928, 10.254, 23.255], [1.611, 8.656, 17.805], [9.652, 8.739, 17.445], [2.972, 1.509, 21.3], [2.388, 3.061, 15.905], [2.971, 8.508, 21.296], [5.102, 5.776, 15.308], [5.37, 10.253, 23.305], [5.368, 6.751, 23.307], [4.338, 5.11, 17.691], [3.175, 8.265, 15.173], [1.559, 10.259, 21.782], [3.058, 1.535, 19.224], [8.222, 5.005, 21.303], [10.619, 6.755, 23.309], [5.559, 0.294, 16.053], [8.177, 6.759, 23.258], [9.509, 10.267, 19.558], [6.812, 3.253, 21.783], [8.354, 1.566, 19.176], [1.562, 3.259, 21.784], [2.135, 6.711, 19.61], [7.174, 6.782, 19.61], [8.223, 1.508, 21.302], [6.967, 10.309, 19.485], [8.18, 3.256, 23.26], [2.924, 4.844, 19.188], [4.221, 8.502, 22.881], [9.471, 8.506, 22.886], [8.434, 5.079, 19.05], [6.808, 6.752, 21.784], [9.474, 5.005, 22.887], [2.927, 6.758, 23.251], [4.226, 1.502, 22.884], [9.923, 3.038, 15.683], [0.46, 3.165, 17.378], [6.81, 10.254, 21.783], [0.443, 8.508, 21.496], [4.273, 3.269, 19.452], [7.031, 3.198, 19.653], [7.116, 1.835, 17.51], [2.745, 10.154, 15.63], [9.475, 1.508, 22.887], [3.034, 8.55, 19.216], [0.444, 1.511, 21.496], [2.972, 5.003, 21.298], [1.557, 6.757, 21.78], [6.912, 4.907, 17.726], [4.192, 10.269, 19.354], [0.443, 5.007, 21.494], [4.578, 0.84, 13.742], [7.117, 8.597, 17.46], [5.901, 6.696, 16.983], [1.598, 1.445, 17.775], [1.932, 5.265, 12.016], [0.408, 10.269, 18.134], [5.967, 9.72, 14.482], [7.68, 6.578, 15.986], [10.527, 5.127, 13.856], [4.021, 8.916, 13.389], [2.596, 6.839, 16.548], [8.538, 8.366, 15.734], [9.558, 3.239, 18.99], [7.452, 5.585, 13.533], [4.368, 1.546, 17.669], [3.772, 4.206, 13.734], [8.043, 10.402, 15.134], [9.555, 1.199, 17.391], [9.052, 5.079, 15.213], [4.723, 8.074, 18.27], [5.928, 4.185, 14.123], [3.745, 1.449, 15.671], [3.224, 4.946, 15.752]]}, "run_times": ["melt and quench of 2 cells with the learned potential PET-MAD, 64 runs (167 atoms): 2,352 to 5,204 s each on 4 vCPUs (AMD EPYC, Intel Xeon).", "r²SCAN relaxation, 128 runs (167 atoms): 99 to 1,208 s each on 16 vCPUs (AMD EPYC, Intel Xeon).", "HSE06 single point, 4 runs (167 atoms): 460 to 646 s each on 16 vCPUs (AMD EPYC)."]}